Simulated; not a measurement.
{"formula": "PrMn2Ge2", "space_group": "I4/mmm", "property": "magnetic moments under pressure", "method": {"name": "r²SCAN, from cells of slightly less and more volume with the shape and atoms relaxed, at 0 K", "program": "our DFT code", "known_error": "In our tests of r²SCAN on three strongly magnetic metals, the net moment's fall with pressure was within 12% of the measured one in two of them, but three times too small in YFe₂, and in 29 crystals whose d ln m/d ln V was 1 or more, another meta-GGA found no magnetic order in half, and typically differed by a factor of two in the rest; none of those tests used our PAW files with 4f in the core."}, "notes": ["r²SCAN can give V, Cr or Mn moments that are too large, or that the real metal lacks, and may then make it far too soft. In one test, on ten metals in which a third or more of the atoms were of those elements and had at least 1 μB, three bulk moduli were 24 to 43% below the measured ones, and the rest within 18%.", "The remaining notes are on the crystal's structure and ground state.", "Pr is calculated as trivalent, with its 4f electrons held in the core, so their moment and levels are left out. Its PAW file is pslibrary's, regenerated with an added f projector that was set by agreement with VASP.", "r²SCAN can give a metal moments that are too large, or that the real one lacks, and can choose the wrong order.", "r²SCAN's large moments on Mn made several metals' volumes over 5% too large in our tests."], "caution": "The crystal's structure or ground state is in some doubt; see the notes after the results.", "values": {"log_moment_slope_with_log_volume": 0.58, "hydrostatic_bulk_modulus_GPa": 81.2}, "structure": {"cell": {"a": 4.193, "c": 10.96}, "sites": [["Pr", "2a", 0, 0, 0], ["Mn", "4d", 0, 0.5, 0.25], ["Ge", "4e", 0, 0, 0.3812]], "relaxed_in": "r²SCAN", "starting_structure": "a calculated one from the Materials Project"}, "ground_state": {"method": "r²SCAN", "program": "our DFT code", "energy_above_hull_meV_per_atom": 0, "magnetic_order_without_4f_moments": "antiferromagnetic"}, "notes_on_the_results": {"notes": ["With 2% less and more volume (steps of 0.02 in ln V), and the shape and atoms relaxed, in the same magnetic order, the pressure changes by +1.69 and −1.55 GPa, which is a bulk modulus of 81.2 GPa. Each 1% of volume changes a by 0.32% and c by 0.36%.", "The integral of the spin density's size, which is 1.68 μB per atom, changes by −1.19% when squeezed and by +1.14% when stretched, so d ln m/d ln V is 0.58.", "The remaining notes are on the crystal's structure and ground state.", "In its magnetic order, a distortion shifts atoms by up to 0.03 Å, which is averaged out in the structure that is given."]}, "run_times": {"this_property": ["Our DFT code, r²SCAN relaxation in a fixed cell, 5 runs (20 atoms, 288 k-points, spin-polarised): from 39 s (1 step) to 89 s (4 steps) on 16 vCPUs (AMD EPYC), summing to 4.8 min."]}}